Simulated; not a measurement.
{"formula": "Tm(NO3)3", "space_group": "P2_1/c", "property": "band gap", "method": {"name": "HSE06, without phonons or spin–orbit coupling", "program": "our DFT code", "known_error": "In our tests on crystals other than halides to which it gave 4 to 6 eV, HSE06 missed 14 measured band gaps by 0.4 eV on average, nearly always too narrow, and 28 edges of absorption by as much, either way."}, "notes": ["The nitrate ion also absorbs light near 4.1 eV, by an excitation within the ion, which a band gap leaves out (in water at 303 nm: Holliman et al., 2017, Sci. Rep. 7, 11105).", "Real 4f levels can lie within the gap, and absorb light below it.", "The remaining notes are on the crystal's structure and ground state.", "Tm is calculated as trivalent, with its 4f electrons held in the core, so their moment and levels are left out. Its PAW file is pslibrary's, regenerated with an added f projector that was set by agreement with VASP.", "Tm's empty 4f level may really lie below the conduction band, and narrow the gap."], "values": {"band_gap_eV": 5.35, "gap_type": "direct", "valence_top_at": "Γ", "conduction_bottom_at": "Γ", "least_direct_gap_eV": 5.35}, "structure": {"cell": {"a": 10.823, "b": 6.004, "c": 9.417, "beta": 92.86}, "sites": [["Tm", "4e", 0.2362, 0.1784, 0.211], ["N", "4e", 0.0093, 0.1121, 0.6731], ["N", "4e", 0.2875, 0.73, 0.1965], ["N", "4e", 0.3842, 0.2158, 0.9705], ["O", "4e", 0.0496, 0.2591, 0.0813], ["O", "4e", 0.0804, 0.0687, 0.7796], ["O", "4e", 0.096, 0.5331, 0.8413], ["O", "4e", 0.22, 0.6768, 0.6014], ["O", "4e", 0.2649, 0.2339, 0.9547], ["O", "4e", 0.3132, 0.5291, 0.1893], ["O", "4e", 0.33, 0.6538, 0.7975], ["O", "4e", 0.4252, 0.1526, 0.0892], ["O", "4e", 0.4463, 0.2375, 0.3703]], "relaxed_in": "r²SCAN+rVV10", "starting_structure": "a calculated one from the Materials Project"}, "ground_state": {"method": "r²SCAN+rVV10", "program": "our DFT code", "energy_above_hull_meV_per_atom": 0, "band_gap_eV": 3.9, "magnetic_order_without_4f_moments": "none"}, "run_times": {"this_property": ["Our DFT code, HSE06 single point with band energies (52 atoms, 12 k-points, bands at 6 k-points): 7.2 min on 16 vCPUs (AMD EPYC)."]}}